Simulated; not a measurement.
{"formula": "Zn2Ga12Al5", "space_group": "C2/m", "property": "relaxed structure and formation energy", "method": {"name": "r²SCAN", "program": "dft", "known_error": "On alloys and other crystals with few anions or none in our tests, it missed measured formation enthalpies by 0.05 eV per atom and volumes by 1.5% on average. Its competing phases and elements may have used any of our builds. Put on one zero, their energies agreed within 0.13 meV per atom in nine of ten, but about one magnetic run in fifty ended in another state."}, "notes": ["DFT took every step of the relaxation. No distortion of lower symmetry was looked for, except any that an order of spins or orbitals brings, so the crystal may be unstable against one.", "The hull is built from a list of measured and predicted phases of these elements, in the same method. Most of those were relaxed by a learned potential and then loosely by DFT, which in a few left the potential's cell as it was.", "The states at the Fermi level are averaged over about 0.1 eV.", "A label such as Ga1 counts that element's sites, in the structure's order.", "The formation energy is relative to hcp Zn, α-Ga and fcc Al.", "Our list of phases has no other structure of this formula, so none was compared."], "caution": "Some of these results are doubtful; see the notes after them.", "values": {"formation_energy_eV_per_atom": 0.126, "energy_above_hull_meV_per_atom": 126, "cohesive_energy_eV_per_atom": 2.77, "band_gap_eV": 0.0, "states_at_fermi_level_per_eV_per_atom": 0.34, "unenhanced_sommerfeld_coefficient_mJ_per_K2_per_mol_of_atoms": 0.81, "density_g_per_cm3": 5.48, "volume_Å3_per_atom": 17.58, "magnetic_order": "none", "dimensions_of_bonding": 3, "is_polar": false, "nearest_neighbours_Å": {"Zn–Ga": 2.65, "Al–Al": 2.68, "Ga–Al": 2.71}, "neighbours": {"Zn": "8 Ga at 2.65 to 2.82 Å, 2 Al at 3.08 Å and 1 Zn at 3.17 Å", "Ga1": "2 Zn at 2.69 Å, 5 Ga (2 at 2.76, 1 at 2.84 and 2 at 2.89 Å) and 3 Al (1 at 2.77, 1 at 2.82 and 1 at 2.99 Å)", "Ga2": "2 Zn at 2.65 Å, 2 Al at 2.74 and 2.89 Å and 6 Ga (2 at 2.75, 2 at 2.80 and 2 at 2.92 Å)", "Ga3": "3 Al (1 at 2.71, 1 at 2.74 and 1 at 2.85 Å), 6 Ga at 2.75 to 3.15 Å and 1 Zn at 2.81 Å", "Ga4": "4 Al at 2.73 to 2.85 Å, 4 Ga (3 at 2.76 to 2.80 and 1 at 3.21 Å) and 1 Zn at 2.82 Å", "Al1": "2 Al at 2.68 Å and 6 Ga (4 at 2.71 and 2 at 2.77 Å)", "Al2": "2 Al at 2.68 and 2.90 Å and 8 Ga at 2.73 to 2.99 Å", "Al3": "8 Ga at 2.74 to 2.89 Å, 1 Al at 2.90 Å and 2 Zn at 3.08 Å"}, "lowest_mixture_of_other_formulas": [{"formula": "Ga", "share_of_atoms": 0.632}, {"formula": "Al", "share_of_atoms": 0.263}, {"formula": "Zn", "share_of_atoms": 0.105}], "energy_above_that_mixture_meV_per_atom": 126}, "structure": {"cell": {"a": 13.438, "b": 7.749, "c": 6.583, "beta": 103.02}, "sites": [["Zn", "4g", 0, 0.2952, 0], ["Ga", "4i", 0.0906, 0, 0.9226], ["Ga", "4i", 0.4136, 0, 0.6867], ["Ga", "8j", 0.0925, 0.2966, 0.658], ["Ga", "8j", 0.1948, 0.2068, 0.2418], ["Al", "2c", 0, 0, 0.5], ["Al", "4i", 0.2044, 0, 0.5816], ["Al", "4i", 0.3059, 0, 0.0201]], "relaxed_in": "r²SCAN", "before_relaxation": {"source": "a calculated one from the Alexandria database", "space_group": "C2/m", "cell": {"a": 12.221, "b": 8.888, "c": 6.315, "beta": 90.87}, "sites": [["Zn", "4g", 0, 0.2553, 0], ["Ga", "4i", 0.1207, 0, 0.9093], ["Ga", "4i", 0.4507, 0, 0.7182], ["Ga", "8j", 0.1031, 0.2666, 0.6061], ["Ga", "8j", 0.1935, 0.2338, 0.2015], ["Al", "2c", 0, 0, 0.5], ["Al", "4i", 0.2407, 0, 0.5224], ["Al", "4i", 0.3349, 0, 0.0875]]}}, "notes_on_the_results": {"notes": ["The crystal's relaxation moved far from the starting structure.", "No lower state came from starting with parallel or opposed spins."]}, "run_times": {"relaxation_and_ground_state": ["The learned potential PET-MAD, first guess at the structure, which DFT may not use (19 atoms): 11 s on 4 vCPUs (AMD EPYC).", "r²SCAN single point, 2 runs (19 atoms, 30 k-points, spin-polarised): 37 to 45 s each on 4 vCPUs (Intel Xeon).", "r²SCAN single point, 19 runs: from 4 s (19 atoms, 96 k-points, light settings) to 43 s (19 atoms, 120 k-points, spin-polarised, light settings) on 16 vCPUs, summing to 5.0 min.", "r²SCAN relaxation, 8 runs (19 atoms): from 9 s (50 k-points, 10 steps) to 2.3 min (256 k-points, 18 steps) on 16 vCPUs, summing to 6.0 min.", "r²SCAN single point with band energies (19 atoms, 144 k-points, bands at 198 k-points): 27 s on 16 vCPUs (Intel Xeon).", "Together these used 3.1 vCPU-hours."]}}